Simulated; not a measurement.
{"formula": "La2OBr3", "space_group": "C2/m", "property": "Bader charges", "method": {"name": "r²SCAN+rVV10, with Bader's analysis of the density", "program": "our DFT code", "known_error": "In our tests on over 100 crystals, our DFT code's and VASP's mean charges of an element differed by 0.01 e in the median, and by about 0.3 e at most, in perchlorates, where our DFT code's match a calculation with all the electrons."}, "notes": ["Sites are numbered by element in the order of the structure's list, and are given only where an element's atoms differ by 0.05 e or more.", "A Bader charge is not an oxidation state: in a salt it's usually smaller, and in an alloy it also counts how the atoms share the space.", "Our own script averages the atoms' charges, and gives any maximum of the density on a bond between two like atoms of a non-metal or metalloid to those atoms.", "The remaining notes are on the crystal's structure and ground state.", "The gap of a halide in r²SCAN+rVV10 is typically 25 to 35% too narrow, by our tests."], "caution": "The crystal's structure or ground state is in some doubt; see the notes after the results.", "values": {"mean_charges_e": {"La": 1.82, "O": -1.39, "Br": -0.71}, "charges_of_unlike_sites_e": {"La1": 1.69, "La2": 1.94}, "mean_basin_volumes_Å3": {"La": 22.1, "O": 14.7, "Br": 35.9}, "electrons_outside_the_atoms_per_formula_unit": 0.1}, "structure": {"cell": {"a": 16.632, "b": 4.18, "c": 10.998, "beta": 118.24}, "sites": [["La", "4i", 0.0849, 0, 0.4506], ["La", "4i", 0.3684, 0, 0.2148], ["O", "4i", 0.0799, 0, 0.6675], ["Br", "4i", 0.1591, 0, 0.0139], ["Br", "4i", 0.2659, 0, 0.3811], ["Br", "4i", 0.4477, 0, 0.7742]], "relaxed_in": "r²SCAN+rVV10", "starting_structure": "a calculated one from the Open Quantum Materials Database"}, "ground_state": {"method": "r²SCAN+rVV10", "program": "our DFT code", "energy_above_hull_meV_per_atom": 25, "magnetic_order": "none"}, "notes_on_the_results": {"notes": ["The density has maxima away from the nuclei, whose 0.10 electrons per formula unit belong to no atom.", "The remaining notes are on the crystal's structure and ground state.", "The crystal's strongest bonds, judged by their lengths, formed layers before its relaxation, and now form a three-dimensional network."]}, "run_times": {"this_property": ["Our DFT code, r²SCAN+rVV10 single point with Bader charges (12 atoms, 120 k-points): 22 s on 16 vCPUs (AMD EPYC)."]}}